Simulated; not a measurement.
{"formula": "PtCuAg", "space_group": "P3m1", "property": "electric field gradients and quadrupole couplings", "method": {"name": "r²SCAN", "program": "dft", "known_error": "These runs use's own PAW data, which differ from the ground state's."}, "notes": ["The gradients are for atoms at rest. Vzz is the tensor's principal value of largest size. A coupling is the size of eQVzz/h, for the isotope's tabulated quadrupole moment Q (Stone, IAEA, INDC(NDS)-0833, 2021).", "Spin–orbit coupling is left out, which can move the gradients at and beside Pt. In our tests it moved some heavy elements' by next to nothing, and Bi's in Bi₂Se₃ by over half.", "We haven't compared a gradient at Pt with measurement, so the known error doesn't cover it."], "caution": "Some of these results are doubtful; see the notes after them.", "values": {"sites": {"Pt": {"Vzz_1e21_V_per_m2": 4.17, "asymmetry": 0.0, "Vzz_axis": "along c"}, "Cu": {"Vzz_1e21_V_per_m2": -2.1, "asymmetry": 0.0, "isotope": "63Cu", "quadrupole_coupling_size_MHz": 11.2, "highest_NQR_line_MHz": 5.6}, "Ag": {"Vzz_1e21_V_per_m2": -2.35, "asymmetry": 0.0}}}, "structure": {"cell": {"a": 2.76, "c": 6.679}, "sites": [["Pt", "1a", 0, 0, 0], ["Cu", "1b", "1/3", "2/3", 0.3127], ["Ag", "1c", "2/3", "1/3", 0.6371]], "relaxed_in": "r²SCAN", "starting_structure": "a calculated one from the Alexandria database"}, "ground_state": {"method": "r²SCAN", "program": "dft", "energy_above_hull_meV_per_atom": 71, "magnetic_order": "none"}, "notes_on_the_results": {"notes": ["By Löwdin's projections in the DFT code, Pt's d orbitals hold 9.10 electrons, and dxy + dx²−y² − (dxz + dyz)/2 − dz² is −0.25, with z along the axis of Vzz. These counts move charge from anions to cations, so they compare only between sites with like neighbours, and to about 0.03 electron. A positive imbalance makes Vzz more positive, but uneven p orbitals, which aren't counted, often outweigh it.", "The gradient at Pt is what is left of large parts that cancel.", "At Cu and Ag, a coarser mesh of k-points may change the gradient by up to a quarter, or by 0.04 × 10²¹ V/m² where it is small."]}, "run_times": {"this_property": ["r²SCAN single point with electric field gradients (3 atoms, 24,696 k-points): 3.7 min on 4 vCPUs (Intel Xeon).", "r²SCAN single point with electric field gradients on a coarser k-mesh as a check (3 atoms, 9,000 k-points): 63 s on 4 vCPUs (Intel Xeon).", "r²SCAN single point (3 atoms, 4,608 k-points): 22 s on 4 vCPUs (AMD EPYC).", "Together these used 21 vCPU-minutes."]}}